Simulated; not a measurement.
{"material": "amorphous HfSiO₄ on Si", "family": "amorphous insulators on silicon, germanium and other cubic channels", "design": {"channel": "Si", "host": "Hf", "guest": "Si", "share": 0.5, "nitrogen": 0}, "what": "one cell of amorphous HfSiO₄", "formula": "Hf18O72Si18", "method": "Quenched from the melt with the learned potential PET-MAD, which also gave the vibrations, and relaxed with its cell in r²SCAN (our DFT code). The gap with vibrations is from one snapshot, so its difference from the gap at rest is noisy. A gap is at Γ. It passes over one filled level for every 20 anions, and up to as many empty ones that are spread over fewer than ten atoms. The optical permittivity is from r²SCAN in VASP.", "check_against_measurements": {"summary": "This method failed its check, against internal photoemission from one group on 12 channels and photoemission from seven groups on silicon. Between channels, a change in the insulator's conduction edge over the channel's valence edge was 0.68 eV off (root mean square), where 0.5 was allowed and predicting no change gives 0.70. A change of insulator was 0.69 eV off for electrons, against 0.64, and 0.87 for holes, against 0.92. Without silica, both were about twice as far off as predicting no change. Against internal photoemission, the conduction edges of insulators other than silica lay 0.5 eV too low on silicon, on average, and 0.5 eV too high on germanium. Barriers for holes were 0.7 eV too high on average, and Al₂O₃'s and HfO₂'s on silicon 0.9 to 2.3 eV too high. Nine of the alloy channels weren't compared, SiGe among them. The channel's gap, which the barrier for electrons subtracts, is unchecked, as are the density, the permittivity and the bonds.", "properties": {}}, "caveats": ["By our own rule, a cell is partly crystallised if its cations' strongest Bragg peak is over half a perfect crystal's. Glassy ones have 0.15 to 0.4 of it, and some lie between.", "The hybrid's gaps of these glasses can miss those of real films by about 2 eV either way. Silica's is 9.9 eV against a measured 8.9 (Afanas'ev and Stesmans, 2000)."], "quench_ps": 13.8, "partly_crystallised": false, "density_g_cm3": 5.346, "optical_permittivity_zz": 2.984, "gap_ev": {"r2scan": 4.595, "hse06": 5.737, "dielectric_dependent_pbe0": 7.352, "dielectric_dependent_pbe0_with_vibrations": 7.455}, "cations": {"Hf": {"anions_around": 5.722, "median_bond_angstrom": 2.074}, "Si": {"anions_around": 4.0, "median_bond_angstrom": 1.624}}, "largest_force_left_ev_angstrom": 0.027, "structure_from_learned_potential": {"lattice_angstrom": [[11.556, 0.0, 0.0], [0.0, 11.556, 0.0], [0.0, 0.0, 11.556]], "sites_fractional": [["O", 0.2681, 0.1449, 0.0399], ["O", 0.9232, 0.7431, 0.0287], ["Hf", 0.9697, 0.0199, 0.8118], ["O", 0.0111, 0.7874, 0.2601], ["O", 0.0038, 0.4538, 0.6683], ["O", 0.3468, 0.5648, 0.9101], ["O", 0.0762, 0.0686, 0.1373], ["O", 0.7297, 0.7014, 0.9199], ["O", 0.4205, 0.2662, 0.5832], ["Si", 0.7708, 0.176, 0.6788], ["O", 0.0254, 0.273, 0.46], ["Si", 0.9436, 0.8254, 0.3756], ["O", 0.4169, 0.5929, 0.688], ["O", 0.9259, 0.685, 0.8058], ["O", 0.4715, 0.0597, 0.4469], ["O", 0.8514, 0.7222, 0.4022], ["O", 0.9274, 0.1612, 0.278], ["O", 0.5234, 0.2839, 0.8795], ["Si", 0.6145, 0.4555, 0.3826], ["O", 0.8283, 0.0579, 0.7127], ["O", 0.3267, 0.1902, 0.7854], ["O", 0.7665, 0.2704, 0.7893], ["Si", 0.5558, 0.569, 0.6924], ["Hf", 0.0216, 0.2941, 0.6394], ["Si", 0.3207, 0.2807, 0.6804], ["Hf", 0.7166, 0.9967, 0.9688], ["O", 0.0229, 0.5139, 0.179], ["O", 0.983, 0.2761, 0.0791], ["Si", 0.1162, 0.9355, 0.553], ["O", 0.7067, 0.5534, 0.4198], ["Si", 0.7532, 0.6526, 0.3291], ["Si", 0.8586, 0.7545, 0.9074], ["Si", 0.1734, 0.0356, 0.0408], ["Hf", 0.7555, 0.4344, 0.1589], ["Hf", 0.6421, 0.3856, 0.8385], ["O", 0.483, 0.482, 0.4282], ["O", 0.6657, 0.8681, 0.0647], ["O", 0.1934, 0.6039, 0.7452], ["O", 0.3064, 0.4069, 0.7413], ["Hf", 0.2854, 0.7571, 0.4474], ["O", 0.1061, 0.0157, 0.9215], ["O", 0.8556, 0.1068, 0.9545], ["Si", 0.5024, 0.907, 0.8234], ["Hf", 0.5583, 0.1997, 0.5036], ["O", 0.5431, 0.6143, 0.0449], ["O", 0.4777, 0.8895, 0.6878], ["O", 0.8521, 0.2506, 0.5873], ["Hf", 0.8895, 0.273, 0.922], ["Hf", 0.8499, 0.2542, 0.399], ["O", 0.5334, 0.1696, 0.27], ["Hf", 0.035, 0.6768, 0.1328], ["O", 0.9936, 0.2017, 0.7876], ["O", 0.0891, 0.5846, 0.9736], ["Hf", 0.5711, 0.8476, 0.2021], ["O", 0.2364, 0.9177, 0.0851], ["O", 0.1463, 0.0527, 0.4771], ["O", 0.6273, 0.9711, 0.8324], ["O", 0.6188, 0.6745, 0.63], ["Si", 0.3153, 0.5436, 0.774], ["Si", 0.5943, 0.675, 0.9297], ["O", 0.4524, 0.265, 0.0949], ["O", 0.2973, 0.3542, 0.3702], ["O", 0.0387, 0.8419, 0.4778], ["O", 0.5805, 0.0991, 0.0384], ["O", 0.6087, 0.451, 0.2428], ["O", 0.0538, 0.9702, 0.6724], ["Si", 0.3565, 0.4842, 0.3676], ["Hf", 0.3099, 0.3005, 0.1907], ["O", 0.6952, 0.2662, 0.1348], ["O", 0.0072, 0.4028, 0.8925], ["O", 0.6407, 0.732, 0.3038], ["O", 0.4486, 0.7816, 0.4465], ["O", 0.4107, 0.7599, 0.1444], ["Si", 0.0247, 0.1878, 0.1855], ["O", 0.7318, 0.1232, 0.4264], ["Hf", 0.3706, 0.5923, 0.0771], ["Hf", 0.5641, 0.8209, 0.5611], ["O", 0.2173, 0.6938, 0.1258], ["Hf", 0.0854, 0.4287, 0.0496], ["O", 0.4132, 0.989, 0.8915], ["Hf", 0.4114, 0.1554, 0.9304], ["O", 0.7988, 0.6, 0.2071], ["O", 0.5862, 0.5653, 0.8359], ["O", 0.2519, 0.4057, 0.066], ["O", 0.8424, 0.3806, 0.2909], ["Si", 0.5751, 0.2017, 0.137], ["O", 0.873, 0.9464, 0.3697], ["O", 0.6554, 0.3312, 0.4362], ["Si", 0.7404, 0.9855, 0.3938], ["O", 0.6898, 0.9153, 0.5038], ["O", 0.6029, 0.4387, 0.6744], ["O", 0.1347, 0.2611, 0.2423], ["O", 0.5118, 0.7778, 0.8833], ["O", 0.2492, 0.8335, 0.3032], ["O", 0.3129, 0.1442, 0.3016], ["O", 0.2324, 0.8595, 0.5714], ["Hf", 0.1847, 0.2087, 0.4242], ["O", 0.1987, 0.263, 0.6017], ["O", 0.3719, 0.4869, 0.2241], ["Hf", 0.0397, 0.5593, 0.8038], ["O", 0.6369, 0.1649, 0.6451], ["O", 0.7697, 0.4055, 0.97], ["O", 0.4357, 0.9603, 0.232], ["Si", 0.2819, 0.8174, 0.1694], ["O", 0.2777, 0.5854, 0.419], ["O", 0.6641, 0.968, 0.2798], ["Si", 0.4357, 0.0719, 0.3123], ["O", 0.8544, 0.8938, 0.8823]]}, "structure_after_r2scan": {"lattice_angstrom": [[11.259, -0.183, 0.417], [-0.183, 11.829, 0.103], [0.417, 0.103, 11.377]], "sites_fractional": [["O", 0.2865, 0.1303, 0.0363], ["O", 0.919, 0.7377, 0.0209], ["Hf", 0.98, 0.0305, 0.8208], ["O", 0.0025, 0.7807, 0.2511], ["O", 0.9941, 0.4589, 0.6577], ["O", 0.3366, 0.5682, 0.9004], ["O", 0.0835, 0.0644, 0.1419], ["O", 0.7135, 0.732, 0.9308], ["O", 0.4218, 0.2839, 0.5893], ["Si", 0.7584, 0.1742, 0.7057], ["O", 0.026, 0.2715, 0.4646], ["Si", 0.9344, 0.8317, 0.3666], ["O", 0.4263, 0.5777, 0.6758], ["O", 0.9123, 0.6809, 0.799], ["O", 0.4686, 0.0809, 0.45], ["O", 0.8305, 0.7356, 0.4065], ["O", 0.9299, 0.1631, 0.28], ["O", 0.5149, 0.3099, 0.8777], ["Si", 0.6213, 0.4471, 0.3808], ["O", 0.8139, 0.0651, 0.7554], ["O", 0.3193, 0.1952, 0.7881], ["O", 0.7583, 0.274, 0.8086], ["Si", 0.5704, 0.5723, 0.6769], ["Hf", 0.0131, 0.3005, 0.6452], ["Si", 0.3099, 0.2871, 0.6855], ["Hf", 0.7183, 0.9886, 0.9611], ["O", 0.9869, 0.4852, 0.1437], ["O", 0.0044, 0.267, 0.0707], ["Si", 0.1069, 0.9386, 0.5444], ["O", 0.7148, 0.5435, 0.4182], ["Si", 0.7513, 0.6513, 0.3306], ["Si", 0.8549, 0.7581, 0.9023], ["Si", 0.1834, 0.0263, 0.0413], ["Hf", 0.7885, 0.4395, 0.1559], ["Hf", 0.6481, 0.4064, 0.8428], ["O", 0.4869, 0.4799, 0.4275], ["O", 0.6545, 0.9012, 0.1007], ["O", 0.1936, 0.606, 0.7276], ["O", 0.2828, 0.4078, 0.747], ["Hf", 0.284, 0.7521, 0.4541], ["O", 0.1177, 0.0128, 0.9214], ["O", 0.8596, 0.1016, 0.9715], ["Si", 0.4982, 0.8976, 0.8133], ["Hf", 0.559, 0.1999, 0.5256], ["O", 0.5306, 0.6067, 0.0347], ["O", 0.4805, 0.8743, 0.6759], ["O", 0.8434, 0.2414, 0.6006], ["Hf", 0.8766, 0.2676, 0.9412], ["Hf", 0.8526, 0.2502, 0.4063], ["O", 0.5725, 0.1431, 0.2438], ["Hf", 0.0049, 0.6595, 0.1312], ["O", 0.9924, 0.2049, 0.7953], ["O", 0.0851, 0.5835, 0.9598], ["Hf", 0.549, 0.8399, 0.2316], ["O", 0.2337, 0.9065, 0.0877], ["O", 0.1511, 0.0519, 0.4654], ["O", 0.6317, 0.9393, 0.8312], ["O", 0.6259, 0.6781, 0.6015], ["Si", 0.3111, 0.543, 0.7651], ["Si", 0.581, 0.6818, 0.9218], ["O", 0.4766, 0.2772, 0.1065], ["O", 0.2938, 0.3612, 0.3774], ["O", 0.0193, 0.856, 0.4723], ["O", 0.5915, 0.1167, 0.0034], ["O", 0.629, 0.4426, 0.2383], ["O", 0.0437, 0.9818, 0.6662], ["Si", 0.3584, 0.4878, 0.3741], ["Hf", 0.3253, 0.3171, 0.1942], ["O", 0.7299, 0.2661, 0.0997], ["O", 0.0053, 0.3989, 0.8786], ["O", 0.6339, 0.7065, 0.2882], ["O", 0.4504, 0.7864, 0.4304], ["O", 0.4005, 0.7552, 0.1504], ["Si", 0.037, 0.1847, 0.1834], ["O", 0.7284, 0.1181, 0.4345], ["Hf", 0.3556, 0.5884, 0.0716], ["Hf", 0.5801, 0.8259, 0.5404], ["O", 0.199, 0.6822, 0.1271], ["Hf", 0.0943, 0.4262, 0.0212], ["O", 0.4156, 0.9945, 0.869], ["Hf", 0.4223, 0.1552, 0.9148], ["O", 0.8273, 0.6068, 0.2127], ["O", 0.5983, 0.5847, 0.82], ["O", 0.2619, 0.417, 0.0673], ["O", 0.8458, 0.3722, 0.2962], ["Si", 0.5985, 0.2044, 0.1151], ["O", 0.865, 0.9489, 0.3472], ["O", 0.6534, 0.3253, 0.4392], ["Si", 0.7435, 0.982, 0.4218], ["O", 0.7254, 0.9239, 0.5517], ["O", 0.6276, 0.4486, 0.6704], ["O", 0.1472, 0.2543, 0.2423], ["O", 0.4863, 0.7737, 0.8854], ["O", 0.2319, 0.8139, 0.3101], ["O", 0.3387, 0.1672, 0.2987], ["O", 0.2159, 0.8575, 0.5688], ["Hf", 0.1893, 0.2098, 0.4248], ["O", 0.193, 0.2605, 0.6057], ["O", 0.376, 0.4947, 0.2278], ["Hf", 0.0304, 0.5607, 0.7915], ["O", 0.6221, 0.1583, 0.6743], ["O", 0.7775, 0.4313, 0.9669], ["O", 0.4279, 0.9635, 0.2501], ["Si", 0.264, 0.8022, 0.1713], ["O", 0.2788, 0.5835, 0.4323], ["O", 0.6295, 0.9217, 0.3653], ["Si", 0.4504, 0.0818, 0.3095], ["O", 0.8676, 0.8944, 0.8837]]}, "run_times": ["r²SCAN and HSE06 on the channel's crystal in our DFT code (8 atoms): 26 s on 16 vCPUs (Intel Xeon).", "melt, quench and vibrations of the glass with PET-MAD, 6 runs (108 atoms): 848 to 2,033 s each on 4 vCPUs (AMD EPYC, Intel Xeon).", "r²SCAN relaxation of the glass in our DFT code, 6 runs (108 atoms): 125 to 521 s each on 16 vCPUs (AMD EPYC, Intel Xeon).", "levels of the glass in our DFT code, once with HSE06 and twice with dielectric-dependent PBE0, 6 runs (108 atoms): 339 to 556 s each on 16 vCPUs (AMD EPYC).", "melt and quench of the insulator on the channel with PET-MAD, 10 runs (224 atoms): 469 to 1,367 s each on 16 vCPUs (AMD EPYC, Intel Xeon).", "r²SCAN relaxation of the stack in our DFT code, 10 runs (224 atoms): 156 to 368 s each on 16 vCPUs (AMD EPYC, Intel Xeon)."]}